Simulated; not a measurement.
{"formula": "XeF2", "space_group": "I4/mmm", "property": "electric field gradients and quadrupole couplings", "method": {"name": "r²SCAN+rVV10", "program": "dft", "known_error": "In our tests on 74 crystals, 83 quadrupole couplings of various elements lay typically 10% from the measured ones, and within 25% four times in five, though small ones can be far off."}, "notes": ["The gradients are for atoms at rest. Vzz is the tensor's principal value of largest size. A coupling is the size of eQVzz/h, for the isotope's tabulated quadrupole moment Q (Stone, IAEA, INDC(NDS)-0833, 2021).", "Spin–orbit coupling is left out, which can move the gradients at and beside Xe. In our tests it moved some heavy elements' by next to nothing, and Bi's in Bi₂Se₃ by over half.", "The remaining notes are on the crystal's structure and ground state.", "In a crystal of molecules, the gap in r²SCAN+rVV10 was typically 35 to 45% narrower than by G₀W₀ in our tests.", "With spin–orbit coupling a gap in r²SCAN+rVV10 is usually too narrow, so it needn't be nearer the real one than the gap without."], "values": {"sites": {"Xe": {"Vzz_1e21_V_per_m2": 244, "asymmetry": 0.0, "Vzz_axis": "along c (towards a neighbouring F)", "isotope": "131Xe", "quadrupole_coupling_size_MHz": 671, "highest_NQR_line_MHz": 336}, "F": {"Vzz_1e21_V_per_m2": 23.3, "asymmetry": 0.0}}}, "structure": {"cell": {"a": 4.147, "c": 7.029}, "sites": [["Xe", "2a", 0, 0, 0], ["F", "4e", 0, 0, 0.2865]], "relaxed_in": "r²SCAN+rVV10", "starting_structure": "a measured one from the Crystallography Open Database"}, "ground_state": {"method": "r²SCAN+rVV10", "program": "dft", "energy_above_hull_meV_per_atom": 0, "magnetic_order": "none"}, "notes_on_the_results": {"notes": ["By Löwdin's projections, Xe's p orbital along the axis of Vzz holds 0.79 electrons, and the two across it 1.99 each on average. These counts move charge from anions to cations, so they compare only between sites with like neighbours, and to about 0.03 electron. In our tests such counts followed large changes of a gradient, but not always those of about 10%.", "The remaining notes are on the crystal's structure and ground state.", "Its volume ends 7% smaller than in the measured structure from which it began. The calculation leaves out thermal and zero-point expansion.", "An estimate puts this formula's other structure higher. It rests on a stored DFT result in the DFT code's r²SCAN, shifted by a fit to the scale of the DFT code's r²SCAN+rVV10. Only the shift depends on a structure that a learned potential relaxed."]}, "run_times": {"this_property": ["r²SCAN+rVV10 single point with electric field gradients (3 atoms, 600 k-points): 5 s on 4 vCPUs (AMD EPYC).", "r²SCAN+rVV10 single point (3 atoms, 600 k-points): 7 s on 4 vCPUs (AMD EPYC).", "Together these used 48 vCPU-seconds."]}}